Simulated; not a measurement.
{"formula": "La3IrGa3Si2", "space_group": "P-62m", "property": "electric field gradients and quadrupole couplings", "method": {"name": "r²SCAN", "program": "dft", "known_error": "These runs use's own PAW data, which differ from the ground state's."}, "notes": ["The gradients are for atoms at rest. Vzz is the tensor's principal value of largest size. A coupling is the size of eQVzz/h, for the isotope's tabulated quadrupole moment Q (Stone, IAEA, INDC(NDS)-0833, 2021).", "Spin–orbit coupling is left out, which can move the gradients at and beside Ir. In our tests it moved some heavy elements' by next to nothing, and Bi's in Bi₂Se₃ by over half."], "caution": "Some of these results are doubtful; see the notes after them.", "structure": {"cell": {"a": 7.243, "c": 4.356}, "sites": [["La", "3f", 0.4096, 0, 0], ["Ir", "1a", 0, 0, 0], ["Ga", "3g", 0.7769, 0, 0.5], ["Si", "2d", "1/3", "2/3", 0.5]], "relaxed_in": "r²SCAN", "starting_structure": "a guess, made by putting other elements into a known structure and scaling its cell"}, "values": {"sites": {"La": {"Vzz_1e21_V_per_m2": -4.85, "asymmetry": 0.43, "isotope": "139La", "quadrupole_coupling_size_MHz": 24.1, "highest_NQR_line_MHz": 5.07}, "Ir": {"Vzz_1e21_V_per_m2": 3.79, "asymmetry": 0.0, "Vzz_axis": "along c", "isotope": "191Ir", "quadrupole_coupling_size_MHz": 74.8, "highest_NQR_line_MHz": 37.4}, "Ga": {"Vzz_1e21_V_per_m2": -9.56, "asymmetry": 0.22, "isotope": "69Ga", "quadrupole_coupling_size_MHz": 39.5, "highest_NQR_line_MHz": 19.9}, "Si": {"Vzz_1e21_V_per_m2": -5.9, "asymmetry": 0.0}}}, "ground_state": {"method": "r²SCAN", "program": "dft", "energy_above_hull_meV_per_atom": 168, "magnetic_order": "none"}, "notes_on_the_results": {"notes": ["By Löwdin's projections in the DFT code, Ir's d orbitals hold 7.96 electrons, and dxy + dx²−y² − (dxz + dyz)/2 − dz² is +0.20, with z along the axis of Vzz. These counts move charge from anions to cations, so they compare only between sites with like neighbours, and to about 0.03 electron. A positive imbalance makes Vzz more positive, but uneven p orbitals, which aren't counted, often outweigh it.", "The gradient at Ir is less sure than the known error says.", "At La, Ga and Si, a coarser mesh of k-points may change the gradient by up to a quarter, or by 0.04 × 10²¹ V/m² where it is small."]}, "run_times": {"this_property": ["r²SCAN single point with electric field gradients (9 atoms, 2,736 k-points): 1.9 min on 4 vCPUs (Intel Xeon).", "r²SCAN single point with electric field gradients on a coarser k-mesh as a check (9 atoms, 1,215 k-points): 28 s on 4 vCPUs (Intel Xeon).", "r²SCAN single point (9 atoms, 588 k-points): 44 s on 4 vCPUs (AMD EPYC).", "Together these used 13 vCPU-minutes."]}}